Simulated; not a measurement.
{"formula": "Y2Au5Zn3", "space_group": "Cmc2_1", "property": "Mössbauer parameters", "of": {"nucleus": "197Au"}, "method": {"name": "r²SCAN", "program": "dft", "known_error": "Those of linear gold(I) were 11 to 38% too small, and those of square-planar gold(III) up to 1.9 mm/s off, most of all where the measured one is near zero."}, "notes": ["Spin–orbit coupling is left out, which can move the gradients at and beside Au. In our tests it moved some heavy elements' by next to nothing, and Bi's in Bi₂Se₃ by over half.", "The line was fitted to shifts from −1.47 to +2.45 mm/s, so one outside that range may be further off."], "caution": "Some of these results are doubtful; see the notes after them.", "structure": {"cell": {"a": 4.347, "b": 23.774, "c": 7.36}, "sites": [["Y", "4a", 0, 0.0262, 0], ["Y", "4a", 0, 0.3188, 0.1705], ["Au", "4a", 0, 0.0975, 0.6008], ["Au", "4a", 0, 0.2004, 0.9792], ["Au", "4a", 0, 0.218, 0.4207], ["Au", "4a", 0, 0.3826, 0.5249], ["Au", "4a", 0, 0.4488, 0.8448], ["Zn", "4a", 0, 0.1237, 0.2568], ["Zn", "4a", 0, 0.2838, 0.7112], ["Zn", "4a", 0, 0.4494, 0.2185]], "relaxed_in": "r²SCAN", "starting_structure": "a calculated one from the Alexandria database"}, "values": {"sites": {"Au1": {"isomer_shift_mm_per_s": null, "quadrupole_splitting_mm_per_s": 1.94, "Vzz_1e21_V_per_m2": 17.1, "asymmetry": 0.64, "Vzz_axis": "at 84° to its shortest bond (to Zn)"}, "Au2": {"isomer_shift_mm_per_s": null, "quadrupole_splitting_mm_per_s": 1.69, "Vzz_1e21_V_per_m2": 15.9, "asymmetry": 0.12, "Vzz_axis": "at 81° to its shortest bond (to Zn)"}, "Au3": {"isomer_shift_mm_per_s": null, "quadrupole_splitting_mm_per_s": 0.82, "Vzz_1e21_V_per_m2": 7.68, "asymmetry": 0.24, "Vzz_axis": "at 84° to its shortest bond (to Zn)"}, "Au4": {"isomer_shift_mm_per_s": null, "quadrupole_splitting_mm_per_s": 0.29, "Vzz_1e21_V_per_m2": 2.57, "asymmetry": 0.57, "Vzz_axis": "at 18° to its shortest bond (to Zn)"}, "Au5": {"isomer_shift_mm_per_s": null, "quadrupole_splitting_mm_per_s": 0.84, "Vzz_1e21_V_per_m2": 7.58, "asymmetry": 0.51, "Vzz_axis": "along a"}}}, "ground_state": {"method": "r²SCAN", "program": "dft", "energy_above_hull_meV_per_atom": 40, "magnetic_order": "none"}, "notes_on_the_results": {"notes": ["The parameters are for atoms at rest. Velocities are for the γ ray of 77.3 keV. The splitting has the sign of eQVzz, for the ground level's tabulated quadrupole moment Q of +547 mb (Stone, IAEA, INDC(NDS)-0833, 2021). A site's number counts its element's sites in the structure's order.", "At Au1 the isomer shift comes out as +4.94 mm/s.", "At Au2 the isomer shift comes out as +2.58 mm/s.", "At Au3 the isomer shift comes out as +4.72 mm/s.", "At Au3, a coarser mesh of k-points changes the quadrupole splitting by 0.04 mm/s.", "At Au4 the isomer shift comes out as +4.33 mm/s.", "At Au4, a coarser mesh of k-points changes the quadrupole splitting by 0.02 mm/s.", "At Au5 the isomer shift comes out as +3.67 mm/s.", "By Löwdin's projections in the DFT code, Au1's d orbitals hold 9.68 electrons, and dxy + dx²−y² − (dxz + dyz)/2 − dz² is 0.00, with z along the axis of Vzz; Au2's d orbitals hold 9.72 electrons, and dxy + dx²−y² − (dxz + dyz)/2 − dz² is 0.00, with z along the axis of Vzz; Au3's d orbitals hold 9.69 electrons, and dxy + dx²−y² − (dxz + dyz)/2 − dz² is +0.01, with z along the axis of Vzz. These counts move charge from anions to cations, so they compare only between sites with like neighbours, and to about 0.03 electron. A positive imbalance makes Vzz more positive, but uneven p orbitals, which aren't counted, often outweigh it.", "The isomer shift is against a source in Pt, from the density at the nucleus by a straight line that is fitted to the measured shifts of 12 sites. It misses those by nearly a fifth of their range, so the shift isn't given as a value.", "The remaining notes are on the crystal's structure and ground state.", "The crystal's relaxation moved far from the starting structure."]}, "run_times": {"this_property": ["r²SCAN single point with electric field gradients (20 atoms, 560 k-points): 69 s on 16 vCPUs (Intel Xeon).", "r²SCAN single point with electric field gradients on a coarser k-mesh as a check (20 atoms, 288 k-points): 2.9 min on 4 vCPUs (Intel Xeon).", "r²SCAN single point (20 atoms, 288 k-points): 87 s on 16 vCPUs (Intel Xeon).", "Together these used 53 vCPU-minutes."]}}